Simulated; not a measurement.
{"material": "Hf0.5Zr0.5O2 with La on 3.12% of the cation sites and H on 1.56% of the anion sites, stress-free", "series": ["Hf0.5Zr0.5O2 with 1 La on cation sites and 1 X on anion sites, in a cell of 32 formula units, stress-free: the element X changes", "Hf0.5Zr0.5O2 with 1 X on cation sites and 1 H on anion sites, in a cell of 32 formula units, stress-free: the element X changes", "Fluorite oxides with 1 La on cation sites and 1 H on anion sites, in a cell of 32 formula units, stress-free: the host changes", "Hf0.5Zr0.5O2 with n La on cation sites and n H on anion sites, in a cell of 32 formula units, stress-free: the number n changes"], "method": "Plane-wave PAW DFT in our DFT code, with static nuclei, in a neutral periodic cell of 32 formula units, Zr16Hf15LaO63H. Structures were searched with the learned potential PET-MAD, which also proposed the steps, and relaxed on r²SCAN+rVV10's forces at the k-point (¼, ¼, ¼). Values in r²SCAN, PBEsol and LDA are each relaxed again in that functional, on its own lattice, and HSE06's are single points on the r²SCAN+rVV10 structures. Energies, gaps and charges are taken on four k-points that include Γ, after a search for lower electronic states, which also tries spin in the main method, and in the others if the gap is narrow. A gap is between the last filled and the first empty level there, a defect's included. The smooth cutoff is centred at 570 eV, or 510 eV in HSE06. The cell's edges are free and its angles held, but for the monoclinic phase's own. The polar phase's long axis is a, its polar and spacer layers alternate along b, and its polar axis is c. Space groups are those of the pure oxides. Each phase was tested for a plateau by relaxing its atoms further, towards 0.001 eV/Å, and then its cell if they moved, and any fall of over 0.5 meV per formula unit was kept. The cations are in one fixed quasi-random arrangement. Coordinations are Hoppe's effective ones, with their weighted bond lengths. PET-MAD tried each compensating vacancy or guest anion on each site in turn, separately in each stress-free phase. The search for the tetragonal phase leans against forms in which Hf and Zr lose their eighth bond, and of two searches for a sevenfold phase, one that keeps it whole is preferred to one that half collapses. Two cells' levels are lined up by the mean electrostatic potential at their O atoms. There is no vibrational, surface or interface energy.", "known_errors": ["The checks against measurements give mean differences, for r²SCAN+rVV10 unless another method is named. Our marks were set beforehand. A value's is in brackets, and changes between compositions or stresses have to be within 50% of their size, with 80% going the right way.", "The polar phase's lattice constants, against measured ones of HfO2 with Ce, Y or Zr and of ZrO2: 0.6% off on 16 values (mark 1%). This met our marks.", "The HSE06 gap, against a film of Hf0.5Zr0.5O2: 6% too high on 1 value (mark 10%). This met our marks.", "The tetragonal phase's energy over the monoclinic's at 0 K, against the heats of that change in hot HfO2 and ZrO2: 28% too high on 2 values (mark 30%); the change is 98% off. This missed our marks.", "Whether the dopants with which one lab found a high remanent polarisation (Y, La, Sr, Ba, Nd, Sm and Er) favour polar over monoclinic HfO2, at 6.25%, more than those with a low one (Al, Ga, In, Mg, Co and Ni): 42 of 42 pairs go the right way. This met our marks. The order within either group wasn't tested.", "Which way HfO2's phases move with more Y, Sr, Ba, Mg or Ce, against experiment: 5 of 6 go the right way. This met our marks. The wrong one is Mg's.", "Other dopants weren't checked, nor the effects of vacancies or strain.", "VASP's r²SCAN+rVV10 differs by 6% on 23 energies (of 36 meV per formula unit on average).", "In undoped crystals, on 33 energies (of 47 meV per formula unit on average), the differences from the RPA are 6% for r²SCAN+rVV10, 33% for r²SCAN, 13% for PBEsol, 35% for LDA and 50% for HSE06.", "A doped cell's stress-free phases are searched twice, the second time harder. So a lower form may remain.", "Another quasi-random arrangement of the dopants changed 84 energies between phases by 24% on average, and 28 meV per formula unit at most."], "doubts": ["Some of these results are doubtful; see the notes after them."], "energy_over_the_polar_phase_meV_per_formula_unit": {"monoclinic (P2₁/c)": {"r²SCAN+rVV10": -24.9, "r²SCAN": -41.3, "PBEsol": -41.8, "LDA": -29.3, "HSE06": -51.2, "methods_agree_on_the_sign": "yes"}, "antipolar orthorhombic (Pbca)": {"r²SCAN+rVV10": -12.7, "r²SCAN": -8.9, "PBEsol": -10.1, "LDA": -12.0, "HSE06": -6.6, "methods_agree_on_the_sign": "yes"}, "tetragonal (P4₂/nmc)": {"r²SCAN+rVV10": 54.8, "r²SCAN": 56.3, "PBEsol": 50.7, "LDA": 41.1, "HSE06": 54.4, "methods_agree_on_the_sign": "yes"}, "non-polar orthorhombic (Pbcn)": {"r²SCAN+rVV10": 87.2, "r²SCAN": 48.1, "PBEsol": 85.7, "HSE06": 25.5, "methods_agree_on_the_sign": "yes among these, but there is no value in LDA"}}, "lowest_of_these": {"r²SCAN+rVV10": "monoclinic", "r²SCAN": "monoclinic", "PBEsol": "monoclinic", "LDA": "monoclinic", "HSE06": "monoclinic"}, "changes": {"from": "Hf0.5Zr0.5O2, stress-free", "the monoclinic (P2₁/c) phase's energy over the polar phase's, in meV per formula unit": {"r²SCAN+rVV10": 14.0, "r²SCAN": 14.4, "PBEsol": 14.6, "LDA": 14.9, "HSE06": 14.4, "methods_agree_on_the_sign": "yes"}, "the antipolar orthorhombic (Pbca) phase's energy over the polar phase's, in meV per formula unit": {"r²SCAN+rVV10": 4.1, "r²SCAN": 4.1, "PBEsol": 3.9, "LDA": 3.9, "HSE06": 3.9, "methods_agree_on_the_sign": "yes"}, "the tetragonal (P4₂/nmc) phase's energy over the polar phase's, in meV per formula unit": {"r²SCAN+rVV10": 0.9, "r²SCAN": -0.1, "PBEsol": 0.2, "LDA": 1.9, "HSE06": 0.2, "methods_agree_on_the_sign": "too close to tell"}, "the non-polar orthorhombic (Pbcn) phase's energy over the polar phase's, in meV per formula unit": {"r²SCAN+rVV10": -1.1, "r²SCAN": 1.6, "PBEsol": 0.2, "HSE06": 6.0, "methods_agree_on_the_sign": "too close to tell among these, but there is no value in LDA"}, "the polar phase's gap, in eV": {"r²SCAN+rVV10": -0.08, "r²SCAN": -0.07, "PBEsol": -0.07, "LDA": -0.09, "HSE06": -0.09, "methods_agree_on_the_sign": "yes"}, "the polar phase's last filled and first empty levels, in eV": {"HSE06": [-0.01, -0.1]}}, "phases": {"polar orthorhombic (Pca2₁)": {"search": "PET-MAD relaxed 91 starts, of which 91 kept this phase, and r²SCAN+rVV10 refined 8.", "r²SCAN+rVV10": {"a_b_c_A": [5.262, 5.057, 5.082], "volume_per_cation_site_A3": 33.81, "by_element": {"La": {"coordination": 7.0, "bond_A": 2.361, "bader_charge_e": 2.12}, "Hf": {"coordination": 6.8, "bond_A": 2.133, "bader_charge_e": 2.73}, "Zr": {"coordination": 6.7, "bond_A": 2.144, "bader_charge_e": 2.69}, "O": {"coordination": 3.4, "bond_A": 2.141, "bader_charge_e": -1.35}, "H": {"coordination": 2.9, "bond_A": 2.094, "bader_charge_e": -0.62}}, "mean_anion_shifts_from_fluorite_A": {"tetragonal_along_a": 0.353, "polar_along_c": 0.283, "antipolar_along_c": 0.281}, "rms_shift_from_the_pure_phase_A": 0.08}, "r²SCAN": {"a_b_c_A": [5.279, 5.069, 5.097]}, "PBEsol": {"a_b_c_A": [5.253, 5.052, 5.075]}, "LDA": {"a_b_c_A": [5.207, 5.015, 5.033]}, "gap_eV": {"r²SCAN+rVV10": 4.5, "r²SCAN": 4.51, "PBEsol": 3.96, "LDA": 3.96, "HSE06": 5.63}, "lowest_sites_found": [{"what": "H", "bonded_sites": ["Hf", "La", "Zr"], "nearest_dopant_A": 2.0}]}, "monoclinic (P2₁/c)": {"search": "PET-MAD relaxed 91 starts, of which 91 kept this phase, and r²SCAN+rVV10 refined 15.", "r²SCAN+rVV10": {"a_b_c_A": [5.284, 5.128, 5.22], "angles_deg": [90.0, 90.0, 98.9], "volume_per_cation_site_A3": 34.94, "by_element": {"La": {"coordination": 6.6, "bond_A": 2.33, "bader_charge_e": 2.12}, "Hf": {"coordination": 6.7, "bond_A": 2.127, "bader_charge_e": 2.72}, "Zr": {"coordination": 6.7, "bond_A": 2.141, "bader_charge_e": 2.68}, "O": {"coordination": 3.4, "bond_A": 2.139, "bader_charge_e": -1.35}, "H": {"coordination": 2.9, "bond_A": 2.076, "bader_charge_e": -0.62}}}, "r²SCAN": {"a_b_c_A": [5.323, 5.153, 5.216], "angles_deg": [90.0, 90.0, 99.2]}, "PBEsol": {"a_b_c_A": [5.293, 5.131, 5.205], "angles_deg": [90.0, 90.0, 99.4]}, "LDA": {"a_b_c_A": [5.236, 5.086, 5.174], "angles_deg": [90.0, 90.0, 99.3]}, "gap_eV": {"r²SCAN+rVV10": 4.28, "r²SCAN": 4.29, "PBEsol": 3.73, "LDA": 3.73, "HSE06": 5.38}, "last_filled_and_first_empty_levels'_shifts_from_the_polar_phase_eV": {"HSE06": [0.03, -0.21]}, "lowest_sites_found": [{"what": "H", "bonded_sites": ["Hf", "La", "Zr"], "nearest_dopant_A": 2.1}]}, "antipolar orthorhombic (Pbca)": {"search": "PET-MAD relaxed 91 starts, of which 91 kept this phase, and r²SCAN+rVV10 refined 12.", "r²SCAN+rVV10": {"a_b_c_A": [5.25, 5.03, 5.085], "volume_per_cation_site_A3": 33.57, "by_element": {"La": {"coordination": 7.0, "bond_A": 2.36, "bader_charge_e": 2.12}, "Hf": {"coordination": 6.9, "bond_A": 2.134, "bader_charge_e": 2.72}, "Zr": {"coordination": 6.8, "bond_A": 2.149, "bader_charge_e": 2.69}, "O": {"coordination": 3.4, "bond_A": 2.143, "bader_charge_e": -1.35}, "H": {"coordination": 2.9, "bond_A": 2.103, "bader_charge_e": -0.63}}}, "r²SCAN": {"a_b_c_A": [5.26, 5.045, 5.1]}, "PBEsol": {"a_b_c_A": [5.242, 5.025, 5.077]}, "LDA": {"a_b_c_A": [5.202, 4.986, 5.035]}, "gap_eV": {"r²SCAN+rVV10": 4.43, "r²SCAN": 4.43, "PBEsol": 3.87, "LDA": 3.85, "HSE06": 5.5}, "last_filled_and_first_empty_levels'_shifts_from_the_polar_phase_eV": {"HSE06": [-0.05, -0.18]}, "lowest_sites_found": [{"what": "H", "bonded_sites": ["Hf", "Hf", "La"], "nearest_dopant_A": 2.0}]}, "tetragonal (P4₂/nmc)": {"search": "PET-MAD relaxed 91 starts, of which 91 kept this phase, and r²SCAN+rVV10 refined 18.", "r²SCAN+rVV10": {"a_b_c_A": [5.202, 5.084, 5.092], "volume_per_cation_site_A3": 33.67, "by_element": {"La": {"coordination": 7.6, "bond_A": 2.372, "bader_charge_e": 2.12}, "Hf": {"coordination": 6.5, "bond_A": 2.135, "bader_charge_e": 2.74}, "Zr": {"coordination": 6.6, "bond_A": 2.149, "bader_charge_e": 2.69}, "O": {"coordination": 3.3, "bond_A": 2.147, "bader_charge_e": -1.36}, "H": {"coordination": 2.8, "bond_A": 2.117, "bader_charge_e": -0.61}}, "rms_shift_from_the_pure_phase_A": 0.14, "share_of_Hf_and_Zr_with_eight_bonds_of_those_that_vacancies_allow": 0.87}, "r²SCAN": {"a_b_c_A": [5.228, 5.095, 5.103]}, "PBEsol": {"a_b_c_A": [5.186, 5.077, 5.084]}, "LDA": {"a_b_c_A": [5.12, 5.035, 5.043]}, "gap_eV": {"r²SCAN+rVV10": 4.6, "r²SCAN": 4.64, "PBEsol": 4.02, "LDA": 3.92, "HSE06": 5.63}, "last_filled_and_first_empty_levels'_shifts_from_the_polar_phase_eV": {"HSE06": [0.12, 0.13]}, "lowest_sites_found": [{"what": "H", "bonded_sites": ["Hf", "La", "Zr", "Zr"], "nearest_dopant_A": 2.1}]}, "non-polar orthorhombic (Pbcn)": {"search": "PET-MAD relaxed 91 starts, of which 91 kept this phase, and r²SCAN+rVV10 refined 9.", "r²SCAN+rVV10": {"a_b_c_A": [5.66, 4.991, 5.201], "volume_per_cation_site_A3": 36.73, "by_element": {"La": {"coordination": 6.5, "bond_A": 2.368, "bader_charge_e": 2.15}, "Hf": {"coordination": 5.8, "bond_A": 2.08, "bader_charge_e": 2.73}, "Zr": {"coordination": 5.7, "bond_A": 2.095, "bader_charge_e": 2.7}, "O": {"coordination": 2.9, "bond_A": 2.09, "bader_charge_e": -1.36}, "H": {"coordination": 2.8, "bond_A": 2.106, "bader_charge_e": -0.63}}}, "r²SCAN": {"a_b_c_A": [5.722, 4.977, 5.233]}, "PBEsol": {"a_b_c_A": [5.671, 4.978, 5.199]}, "gap_eV": {"r²SCAN+rVV10": 4.92, "r²SCAN": 4.89, "PBEsol": 4.38, "HSE06": 6.03}, "last_filled_and_first_empty_levels'_shifts_from_the_polar_phase_eV": {"HSE06": [-0.26, 0.15]}, "lowest_sites_found": [{"what": "H", "bonded_sites": ["Hf", "La", "Zr"], "nearest_dopant_A": 2.0}]}}, "r²SCAN+rVV10_structure_of_the_polar_phase": {"cell_A": [[10.525, 0.0, 0.0], [0.0, 10.115, 0.0], [0.0, 0.0, 10.164]], "fractional_positions": {"La": "0.0043 0.9966 0.0025", "Hf": "0.0168 0.0099 0.5007; 0.9844 0.2417 0.7499; 0.0182 0.5078 0.4993; 0.9854 0.7394 0.2550; 0.2661 0.2423 0.5008; 0.2688 0.7428 0.5013; 0.4838 0.2439 0.2498; 0.4836 0.2412 0.7506; 0.5145 0.5073 0.9999; 0.5159 0.5089 0.4999; 0.4848 0.7428 0.2503; 0.7334 0.0114 0.7473; 0.7636 0.2460 0.0005; 0.7669 0.2419 0.5001; 0.7603 0.7352 0.9989", "Zr": "0.9865 0.2450 0.2522; 0.0148 0.5092 0.0007; 0.9846 0.7347 0.7412; 0.2369 0.0097 0.2545; 0.2345 0.0100 0.7482; 0.2643 0.2403 0.9990; 0.2366 0.5100 0.2499; 0.2346 0.5073 0.7510; 0.2695 0.7407 0.0001; 0.5168 0.0092 0.0004; 0.5167 0.0111 0.4985; 0.4855 0.7422 0.7491; 0.7361 0.0125 0.2479; 0.7341 0.5094 0.2515; 0.7332 0.5061 0.7479; 0.7647 0.7436 0.5009", "O": "0.1377 0.1483 0.1321; 0.1176 0.1464 0.3789; 0.1318 0.1457 0.6234; 0.1232 0.1547 0.8697; 0.0665 0.4149 0.1829; 0.1833 0.4103 0.4316; 0.0651 0.4117 0.6801; 0.1852 0.4147 0.9345; 0.1343 0.6487 0.1266; 0.1181 0.6460 0.3775; 0.1349 0.6447 0.6238; 0.1125 0.6453 0.8751; 0.0750 0.9066 0.2074; 0.1882 0.9150 0.4454; 0.0611 0.9130 0.6889; 0.1940 0.9032 0.9234; 0.3864 0.1073 0.1257; 0.3686 0.1101 0.3765; 0.3844 0.1082 0.6247; 0.3681 0.1047 0.8749; 0.3184 0.3422 0.1813; 0.4325 0.3429 0.4297; 0.3151 0.3392 0.6808; 0.4332 0.3413 0.9281; 0.3871 0.6061 0.1261; 0.3679 0.6084 0.3755; 0.3841 0.6055 0.6243; 0.3671 0.6055 0.8752; 0.3221 0.8421 0.1799; 0.4346 0.8424 0.4281; 0.3185 0.8395 0.6796; 0.4421 0.8380 0.9316; 0.6318 0.1483 0.1246; 0.6182 0.1478 0.3742; 0.6339 0.1470 0.6246; 0.6137 0.1434 0.8744; 0.5663 0.4111 0.1788; 0.6828 0.4109 0.4315; 0.5642 0.4096 0.6794; 0.6814 0.4114 0.9296; 0.6340 0.6465 0.1261; 0.6152 0.6463 0.3766; 0.6336 0.6435 0.6259; 0.6150 0.6432 0.8767; 0.5728 0.9088 0.1801; 0.6855 0.9120 0.4288; 0.5677 0.9115 0.6791; 0.6961 0.9112 0.9291; 0.8741 0.1217 0.1331; 0.8687 0.1062 0.3783; 0.8836 0.1053 0.6245; 0.8558 0.1195 0.8677; 0.8186 0.3505 0.1761; 0.9318 0.3429 0.4306; 0.8165 0.3403 0.6774; 0.9334 0.3428 0.9287; 0.8834 0.6125 0.1231; 0.8672 0.6080 0.3744; 0.8833 0.6030 0.6213; 0.8634 0.6078 0.8728; 0.8309 0.8519 0.1619; 0.9340 0.8395 0.4339; 0.8162 0.8395 0.6834", "H": "0.9248 0.8130 0.9143"}}, "notes_on_the_results": {"doubts": ["In LDA, the Pbcn phase relaxed to a structure nearer to the polar phase. It ended 0.08 Å rms from the pure polar phase, with 0 atoms over 0.7 Å from its sites, and 4% of the way to another variant of it."]}, "run_times": ["one phase's search with PET-MAD, and its r²SCAN+rVV10 relaxations in our DFT code, 10 runs (96 atoms): 374 to 3,267 s each on 8 vCPUs (AMD EPYC, AMD EPYC 9755, Intel Xeon).", "tighter r²SCAN+rVV10 relaxations of the phases in our DFT code, 5 runs (96 atoms): 55 to 87 s each on 8 vCPUs (AMD EPYC 9755).", "r²SCAN+rVV10 single points in our DFT code, with a search for lower electronic states and Bader charges (96 atoms): 1,757 s on 8 vCPUs (AMD EPYC 9755).", "the phases, bands and saddle relaxed again in r²SCAN, in our DFT code, with steps from PET-MAD (96 atoms): 2,042 s on 8 vCPUs (AMD EPYC 9755).", "tighter r²SCAN relaxations of the phases in our DFT code (96 atoms): 278 s on 8 vCPUs (AMD EPYC 9755).", "r²SCAN single points in our DFT code, with a search for lower electronic states (96 atoms): 823 s on 8 vCPUs (AMD EPYC 9755).", "the phases, bands and saddle relaxed again in PBEsol, in our DFT code, with steps from PET-MAD (96 atoms): 1,425 s on 8 vCPUs (AMD EPYC 9755).", "tighter PBEsol relaxations of the phases in our DFT code (96 atoms): 355 s on 8 vCPUs (AMD EPYC 9755).", "PBEsol single points in our DFT code, with a search for lower electronic states (96 atoms): 237 s on 8 vCPUs (AMD EPYC 9755).", "the phases, bands and saddle relaxed again in LDA, in our DFT code, with steps from PET-MAD (96 atoms): 2,328 s on 8 vCPUs (AMD EPYC 9755).", "tighter LDA relaxations of the phases in our DFT code (96 atoms): 173 s on 8 vCPUs (AMD EPYC 9755).", "LDA single points in our DFT code, with a search for lower electronic states (96 atoms): 176 s on 8 vCPUs (AMD EPYC 9755).", "HSE06 single points in our DFT code, with a search for lower electronic states, 2 runs (96 atoms): 79 to 83 s each on one H100.", "r²SCAN+rVV10 single points in our DFT code, with a search for lower electronic states (96 atoms): 306 s on 8 vCPUs (AMD EPYC 9755)."]}